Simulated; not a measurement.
{"formula": "SrZnPF", "space_group": "P4/nmm", "property": "shifts of the vibrations at Γ with pressure", "method": {"name": "harmonic modes at Γ, from force constants by perturbation theory in r²SCAN, in cells with 2% less and more volume, with the shape and atoms relaxed", "program": "The DFT code, with our own scripts for the modes and their slopes", "known_error": "In our tests on 14 insulators without moments, half of 62 measured slopes, all under 10 cm⁻¹ per GPa, were met within 0.4, and nine in ten within 1.1."}, "notes": ["A Grüneisen parameter is −d ln ν/d ln V, and a slope is that times the frequency over the bulk modulus, both at zero pressure and 0 K.", "In our tests, two codes' Grüneisen parameters differed by up to 0.15 for lines above 170 cm⁻¹, and mostly by up to 0.4 for those from 90 to 150, and none under 90 was compared. For a line near 90 cm⁻¹ that pressure softens fast, they were −5.9 and −4.4.", "Polar modes are taken at their transverse frequencies.", "The remaining notes are on the crystal's structure and ground state.", "The gap in r²SCAN is typically 20 to 30% too narrow, by our tests."], "structure": {"origin_choice": 2, "cell": {"a": 4.013, "c": 9.014}, "sites": [["Sr", "2c", 0.25, 0.25, 0.3412], ["Zn", "2a", 0.75, 0.25, 0], ["P", "2c", 0.25, 0.25, 0.8392], ["F", "2b", 0.75, 0.25, 0.5]], "relaxed_in": "r²SCAN", "starting_structure": "a measured one from the Crystallography Open Database"}, "values": {"highest_mode_slope_cm-1_per_GPa": 4.8, "highest_mode_gruneisen_parameter": 0.92, "least_gruneisen_parameter_of_modes_from_50_cm-1": 0.92, "modes": [{"frequency_cm-1": 76, "symmetry": "Eu", "allowed_in": "infrared", "gruneisen_parameter": 3.4, "slope_cm-1_per_GPa": 3.9, "kinetic_energy_and_motion": "Zn 48%, Sr 38%"}, {"frequency_cm-1": 106, "symmetry": "Eg", "allowed_in": "Raman", "gruneisen_parameter": 1.0, "slope_cm-1_per_GPa": 1.7, "kinetic_energy_and_motion": "Sr 82%"}, {"frequency_cm-1": 112, "symmetry": "A2u", "allowed_in": "infrared", "gruneisen_parameter": 2.2, "slope_cm-1_per_GPa": 3.8, "kinetic_energy_and_motion": "Sr 47%, Zn 33%, P 18%"}, {"frequency_cm-1": 130, "symmetry": "B1g", "allowed_in": "Raman", "gruneisen_parameter": 1.4, "slope_cm-1_per_GPa": 2.9, "kinetic_energy_and_motion": "Zn 100%"}, {"frequency_cm-1": 131, "symmetry": "Eg", "allowed_in": "Raman", "gruneisen_parameter": 1.3, "slope_cm-1_per_GPa": 2.7, "kinetic_energy_and_motion": "Zn 68%, P 18%"}, {"frequency_cm-1": 179, "symmetry": "A1g", "allowed_in": "Raman", "gruneisen_parameter": 1.05, "slope_cm-1_per_GPa": 2.9, "kinetic_energy_and_motion": "Sr 98%"}, {"frequency_cm-1": 206, "symmetry": "Eu", "allowed_in": "infrared", "gruneisen_parameter": 2.13, "slope_cm-1_per_GPa": 6.8, "kinetic_energy_and_motion": "P 78%, Zn 19%; stretches Zn–P"}, {"frequency_cm-1": 234, "symmetry": "B1g", "allowed_in": "Raman", "gruneisen_parameter": 1.61, "slope_cm-1_per_GPa": 5.8, "kinetic_energy_and_motion": "F 100%; stretches Sr–F"}, {"frequency_cm-1": 237, "symmetry": "Eu", "allowed_in": "infrared", "gruneisen_parameter": 1.65, "slope_cm-1_per_GPa": 6.0, "kinetic_energy_and_motion": "F 83%, Sr 16%; stretches Sr–F"}, {"frequency_cm-1": 240, "symmetry": "Eg", "allowed_in": "Raman", "gruneisen_parameter": 1.8, "slope_cm-1_per_GPa": 6.7, "kinetic_energy_and_motion": "P 75%, Zn 24%; stretches Zn–P"}, {"frequency_cm-1": 250, "symmetry": "A2u", "allowed_in": "infrared", "gruneisen_parameter": 1.37, "slope_cm-1_per_GPa": 5.3, "kinetic_energy_and_motion": "F 49%, P 25%, Zn 21%; stretches Sr–F and Zn–P"}, {"frequency_cm-1": 304, "symmetry": "A1g", "allowed_in": "Raman", "gruneisen_parameter": 0.95, "slope_cm-1_per_GPa": 4.5, "kinetic_energy_and_motion": "P 98%; stretches Zn–P"}, {"frequency_cm-1": 312, "symmetry": "Eg", "allowed_in": "Raman", "gruneisen_parameter": 1.25, "slope_cm-1_per_GPa": 6.0, "kinetic_energy_and_motion": "F 97%; stretches Sr–F"}, {"frequency_cm-1": 338, "symmetry": "A2u", "allowed_in": "infrared", "gruneisen_parameter": 0.92, "slope_cm-1_per_GPa": 4.8, "kinetic_energy_and_motion": "P 42%, F 40%; stretches Zn–P and Sr–F"}], "bulk_modulus_GPa": 65, "percent_change_of_axes_for_1_percent_of_volume": {"a": 0.28, "c": 0.44}}, "ground_state": {"method": "r²SCAN", "program": "dft", "energy_above_hull_meV_per_atom": 0, "magnetic_order": "none"}, "notes_on_the_results": {"notes": ["A separate calculation of its harmonic spectrum, by frozen waves, found no imaginary mode at its own wavevectors."]}, "run_times": {"this_property": ["r²SCAN relaxation in a fixed cell, 5 runs (8 atoms, 256 k-points): from 9 s (1 step) to 15 s (3 steps) on 4 vCPUs (AMD EPYC), summing to 59 s.", "r²SCAN DFPT Γ-point phonons with their ground state, 3 runs (8 atoms, 144 k-points): 14 to 16 s each on 16 vCPUs (AMD EPYC), summing to 45 s.", "Together these used 16 vCPU-minutes."]}}